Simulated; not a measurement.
{"formula": "Mn4ZnInN2", "space_group": "P-6m2", "property": "Bader charges", "method": {"name": "r²SCAN, with Bader's analysis of the density", "program": "our DFT code", "known_error": "In our tests on over 100 crystals, our DFT code's and VASP's mean charges of an element differed by 0.01 e in the median, and by about 0.3 e at most, in perchlorates, where our DFT code's match a calculation with all the electrons."}, "notes": ["A Bader charge is not an oxidation state: in a salt it's usually smaller, and in an alloy it also counts how the atoms share the space.", "Our own script averages the atoms' charges, and gives any maximum of the density on a bond between two like atoms of a non-metal or metalloid to those atoms.", "Electrons between the atoms, as in an electride, count as an atom's unless the density has a maximum there.", "The remaining notes are on the crystal's structure and ground state.", "A non-collinear magnetic order, of which none was calculated, may be lower.", "r²SCAN can give a metal moments that are too large, or that the real one lacks, and can choose the wrong order.", "r²SCAN's large moments on Mn made several metals' volumes over 5% too large in our tests."], "caution": "The crystal's structure or ground state is in some doubt; see the notes after the results.", "structure": {"cell": {"a": 3.008, "c": 13.571}, "sites": [["Mn", "2g", 0, 0, 0.3229], ["Mn", "2h", "1/3", "2/3", 0.1557], ["Zn", "1a", 0, 0, 0], ["In", "1d", "1/3", "2/3", 0.5], ["N", "2i", "2/3", "1/3", 0.2406]], "relaxed_in": "r²SCAN", "starting_structure": "a calculated one from the Open Quantum Materials Database"}, "values": {"mean_charges_e": {"Mn": 0.97, "Zn": -0.32, "In": -0.31, "N": -1.62}, "mean_basin_volumes_Å3": {"Mn": 11.3, "Zn": 17.5, "In": 21.7, "N": 10.9}}, "ground_state": {"method": "r²SCAN", "program": "our DFT code", "energy_above_hull_meV_per_atom": 50, "magnetic_order": "antiferromagnetic"}, "notes_on_the_results": {"notes": ["The remaining notes are on the crystal's structure and ground state.", "In its magnetic order, a distortion strains the crystal by up to 2.0% and shifts atoms by up to 0.09 Å, which is averaged out in the structure that is given."]}, "run_times": {"this_property": ["Our DFT code, r²SCAN single point with Bader charges (16 atoms, 648 k-points, spin-polarised): 2.1 min on 16 vCPUs (Intel Xeon)."]}}